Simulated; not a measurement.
{"formula": "TaNb2Se6", "space_group": "C2/m", "property": "relaxed structure and formation energy", "method": {"name": "r²SCAN+rVV10", "program": "dft", "known_error": "On layered crystals in our tests, it missed measured formation enthalpies by 0.08 eV per atom and volumes by 1.9% on average. Its competing phases and elements may have used any of our builds. Put on one zero, their energies agreed within 0.13 meV per atom in nine of ten, but about one magnetic run in fifty ended in another state."}, "notes": ["A learned potential took the relaxation's first steps, and DFT finished it. No distortion of lower symmetry was looked for, except any that an order of spins or orbitals brings, so the crystal may be unstable against one.", "The values with spin–orbit coupling rest on a further run, with no atom moved and the spins started along c. All the others leave it out.", "The hull is built from a list of measured and predicted phases of these elements, in the same method. Most of those were relaxed by a learned potential and then loosely by DFT, which in a few left the potential's cell as it was.", "In our tests the cohesive energies of 22 transition metals missed by 0.4 eV per atom on average, and a compound carries its elements' errors in proportion.", "The states at the Fermi level are averaged over about 0.1 eV.", "A label such as Se1 counts that element's sites, in the structure's order.", "The formation energy is relative to bcc Ta, bcc Nb and trigonal Se.", "Our list of phases has no other structure of this formula, so none was compared."], "caution": "Some of these results are doubtful; see the notes after them.", "values": {"formation_energy_eV_per_atom": -0.955, "energy_above_hull_meV_per_atom": 31, "cohesive_energy_eV_per_atom": 5.19, "band_gap_eV": 0.0, "states_at_fermi_level_per_eV_per_atom": 0.42, "unenhanced_sommerfeld_coefficient_mJ_per_K2_per_mol_of_atoms": 0.99, "density_g_per_cm3": 6.99, "volume_Å3_per_atom": 22.19, "magnetic_order": "antiferromagnetic", "kind_of_order_is_decided_in_this_method": false, "net_moment_μB_per_formula_unit": 0.0, "formation_energy_with_spin_orbit_eV_per_atom": -0.955, "band_gap_with_spin_orbit_eV": 0.0, "states_at_fermi_level_with_spin_orbit_per_eV_per_atom": 0.44, "dimensions_of_bonding": 2, "is_polar": false, "nearest_neighbours_Å": {"Nb–Se": 2.56, "Ta–Se": 2.58}, "neighbours": {"Ta": "6 Se at 2.58 Å [TaSe₆ octahedron, angles 85 to 95°]", "Nb": "6 Se at 2.56 to 2.69 Å and 4 Nb (2 at 3.23 and 2 at 3.49 Å) [NbSe₆ octahedron, angles 83 to 102°]", "Se1": "1 Ta at 2.58 Å and 2 Nb at 2.63 Å", "Se2": "3 Nb (1 at 2.56 and 2 at 2.59 Å)", "Se3": "2 Ta at 2.58 Å and 1 Nb at 2.69 Å"}, "shortest_distances_of_other_pairs_Å": {"Ta–Ta": 3.49, "Ta–Nb": 3.65}, "lowest_mixture_of_other_formulas": [{"formula": "TaNb3Se8", "space_group": "Pm", "share_of_atoms": 0.889, "formation_energy_eV_per_atom": -0.993, "structure_is_by_analogy": true}, {"formula": "TaSe2", "space_group": "P6_3/mmc", "share_of_atoms": 0.111, "formation_energy_eV_per_atom": -0.938, "structure_is_from": "the Materials Project"}], "energy_above_that_mixture_meV_per_atom": 31}, "structure": {"cell": {"a": 13.887, "b": 3.491, "c": 8.776, "beta": 110.15}, "sites": [["Ta", "2a", 0, 0, 0], ["Nb", "4i", 0.3242, 0, 0.6495], ["Se", "4i", 0.027, 0, 0.3064], ["Se", "4i", 0.3144, 0, 0.3529], ["Se", "4i", 0.3582, 0, 0.9709]], "relaxed_in": "r²SCAN+rVV10", "before_relaxation": {"source": "a calculated one from the Alexandria database", "space_group": "C2/m", "cell": {"a": 14.473, "b": 3.484, "c": 9.098, "beta": 113.42}, "sites": [["Ta", "2a", 0, 0, 0], ["Nb", "4i", 0.3254, 0, 0.6512], ["Se", "4i", 0.0281, 0, 0.3014], ["Se", "4i", 0.312, 0, 0.3592], ["Se", "4i", 0.3599, 0, 0.9653]]}}, "notes_on_the_results": {"notes": ["Through its 6 Se, Ta shares edges with 2 Ta and 4 Nb. Through its 6 Se, Nb shares edges with 2 Ta and 4 Nb.", "The strongest bonds, judged by their lengths, form layers, and the shortest contact between those is Se–Se at 3.57 Å.", "The magnetic order is undecided, since the lowest states are too close to rank with confidence. Only some starts reach its moments, and DFT often gives such a metal moments that the real one lacks, so this one's may not be real."]}, "run_times": {"relaxation_and_ground_state": ["The learned potential PET-MAD, first guess at the structure, which DFT may not use (9 atoms): 13 s on 4 vCPUs (AMD EPYC).", "r²SCAN+rVV10 single point, 5 runs (9 atoms): from 13 s (192 k-points, light settings) to 15 s (180 k-points, light settings) on 4 vCPUs (AMD EPYC), summing to 71 s.", "r²SCAN+rVV10 single point, 14 runs (spin-polarised, light settings): from 9 s (9 atoms, 180 k-points) to 37 s (18 atoms, 96 k-points) on 16 vCPUs (AMD EPYC), summing to 5.2 min.", "r²SCAN+rVV10 relaxation, 4 runs: from 19 s (9 atoms, 480 k-points, 4 steps) to 2.9 min (18 atoms, 240 k-points, spin-polarised, 5 steps) on 16 vCPUs (AMD EPYC), summing to 4.3 min.", "r²SCAN+rVV10 single point with band energies (18 atoms, 240 k-points, bands at 322 k-points, spin-polarised): 2.5 min on 16 vCPUs (AMD EPYC).", "r²SCAN+rVV10 single point with density of states (18 atoms, 48 k-points, 384-point k-mesh for the density of states, spin-polarised): 50 s on 16 vCPUs (AMD EPYC).", "r²SCAN+rVV10+SOC single point with density of states (18 atoms, 48 k-points, 384-point k-mesh for the density of states): 3.4 min on 16 vCPUs (AMD EPYC).", "Together these used 4.4 vCPU-hours."]}}